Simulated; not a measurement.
{"formula": "Tl2Cr2SnSe6", "space_group": "C2/m", "property": "magnetic ground state among collinear orders", "method": {"name": "r²SCAN+rVV10", "program": "dft", "known_error": "On insulators without a U in our tests, it told rightly whether a magnet has a net moment or is an antiferromagnet in 124 of 135, missed measured ordered moments by 0.4 μB on average, and gave an order to 9 of 22 that really have none. Its competing phases and elements may have used any of our builds. Put on one zero, their energies agreed within 0.13 meV per atom in nine of ten, but about one magnetic run in fifty ended in another state."}, "notes": ["The moments are spins alone, and a site's is that within a sphere whose radius is about 0.4 of its atom's shortest bond.", "A label such as Se1 counts that element's sites, in the structure's order.", "The values with spin–orbit coupling rest on a further run, with no atom moved and the spins started along c. All the others leave it out.", "Without a U, the gap in r²SCAN+rVV10 of a compound with moments on an open d shell can be several times too narrow."], "caution": "Some of these results are doubtful; see the notes after them.", "structure": {"cell": {"a": 6.512, "b": 11.339, "c": 7.935, "beta": 105.11}, "sites": [["Tl", "4g", 0, 0.1598, 0], ["Cr", "4h", 0, 0.332, 0.5], ["Sn", "2c", 0, 0, 0.5], ["Se", "4i", 0.2945, 0, 0.3148], ["Se", "8j", 0.2357, 0.1739, 0.6876]], "relaxed_in": "r²SCAN+rVV10", "starting_structure": "a calculated one from the Alexandria database"}, "values": {"magnetic_order": "antiferromagnetic", "kind_of_order_is_decided_in_this_method": true, "net_moment_μB_per_formula_unit": 0.0, "site_moments_μB": {"Cr": [2.89, -2.89], "Se1": [0.08, -0.08], "Se2": [0.08, -0.08, 0.0]}, "with_spin_orbit": {"sizes_of_spin_moments_μB": {"Cr": 2.89}}, "without_it_on_the_same_k_points": {"sizes_of_spin_moments_μB": {"Cr": 2.89}}, "list_of_orders": [{"order": "the ground state's order (spins opposed in half of the Cr–Cr pairs at 3.75 Å, none at 3.81 Å and all at 7.93 Å)", "energy_meV_per_magnetic_atom": -6.4}, {"order": "spins opposed in half of the Cr–Cr pairs at 3.75 Å, none at 3.81 Å and none at 7.93 Å", "energy_meV_per_magnetic_atom": -5.5}, {"order": "spins opposed in none of the Cr–Cr pairs at 3.75 Å, all at 3.81 Å and all at 7.93 Å", "energy_meV_per_magnetic_atom": -4.9}, {"order": "spins opposed in none of the Cr–Cr pairs at 3.75 Å, all at 3.81 Å and none at 7.93 Å", "energy_meV_per_magnetic_atom": -4.2}, {"order": "parallel spins", "energy_meV_per_magnetic_atom": 0}, {"order": "spins opposed in all of the Cr–Cr pairs at 3.75 Å, none at 3.81 Å and all at 7.93 Å", "energy_meV_per_magnetic_atom": 10.8}]}, "ground_state": {"method": "r²SCAN+rVV10", "program": "dft", "energy_above_hull_meV_per_atom": 0}, "notes_on_the_results": {"notes": ["By their coarse meshes of k-points, the list's energies can be several meV off.", "Spins are opposed in half of the Cr–Cr pairs at 3.75 Å and in none at 3.81 Å. The spins form (1 1 −1) layers 1.7 to 3.3 Å apart, two up and two down.", "This is the lowest state found from 13 collinear starts. The list's distances and energies, per Cr, are from rougher runs with fewer k-points, on the structure relaxed from parallel spins. With the two compared states relaxed and with the full k-points, this state lies 7.5 meV per Cr below parallel spins. The list leaves out further states, from +1.6 up."]}}